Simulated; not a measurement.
{"formula": "La4GeSbSe2", "space_group": "P2/m", "property": "relaxed structure and formation energy", "method": {"name": "r²SCAN+rVV10", "program": "dft"}, "notes": ["A learned potential took the relaxation's first steps, and DFT finished it. No distortion of lower symmetry was looked for, except any that an order of spins or orbitals brings, so the crystal may be unstable against one.", "The values with spin–orbit coupling rest on a further run, with no atom moved. All the others leave it out.", "The hull is built from a list of measured and predicted phases of these elements, in the same method. Most of those were relaxed by a learned potential and then loosely by DFT, which in a few left the potential's cell as it was.", "The states at the Fermi level are averaged over about 0.1 eV.", "A label such as La1 counts that element's sites, in the structure's order.", "The formation energy is relative to double hcp La, diamond Ge, rhombohedral Sb and trigonal Se.", "Our list of phases has no other structure of this formula, so none was compared."], "structure": {"cell": {"a": 7.609, "b": 4.435, "c": 7.707, "beta": 109.55}, "sites": [["La", "2m", 0.2509, 0, 0.7602], ["La", "2n", 0.2449, 0.5, 0.2394], ["Ge", "1a", 0, 0, 0], ["Sb", "1f", 0, 0.5, 0.5], ["Se", "1e", 0.5, 0.5, 0], ["Se", "1g", 0.5, 0, 0.5]], "relaxed_in": "r²SCAN+rVV10", "before_relaxation": {"source": "a calculated one from the Alexandria database", "space_group": "P2/m", "cell": {"a": 7.638, "b": 4.446, "c": 7.728, "beta": 109.56}, "sites": [["La", "2m", 0.2515, 0, 0.7601], ["La", "2n", 0.2457, 0.5, 0.24], ["Ge", "1a", 0, 0, 0], ["Sb", "1f", 0, 0.5, 0.5], ["Se", "1e", 0.5, 0.5, 0], ["Se", "1g", 0.5, 0, 0.5]]}}, "values": {"formation_energy_eV_per_atom": -1.797, "energy_above_hull_meV_per_atom": 28, "cohesive_energy_eV_per_atom": 5.44, "band_gap_eV": 0.0, "states_at_fermi_level_per_eV_per_atom": 0.29, "unenhanced_sommerfeld_coefficient_mJ_per_K2_per_mol_of_atoms": 0.68, "density_g_per_cm3": 6.15, "volume_Å3_per_atom": 30.63, "magnetic_order": "none", "formation_energy_with_spin_orbit_eV_per_atom": -1.799, "band_gap_with_spin_orbit_eV": 0.0, "states_at_fermi_level_with_spin_orbit_per_eV_per_atom": 0.29, "dimensions_of_bonding": 3, "is_polar": false, "nearest_neighbours_Å": {"La–Ge": 3.07, "La–Se": 3.09, "La–Sb": 3.16}, "neighbours": {"La1": "1 Ge at 3.07 Å, 3 Se (2 at 3.10 and 1 at 3.19 Å) and 2 Sb at 3.17 Å", "La2": "2 Ge at 3.08 Å, 3 Se (1 at 3.09 and 2 at 3.18 Å) and 1 Sb at 3.16 Å", "Ge": "6 La (2 at 3.07 and 4 at 3.08 Å) [octahedron]", "Sb": "6 La (2 at 3.16 and 4 at 3.17 Å) [octahedron]", "Se1": "6 La (2 at 3.09 and 4 at 3.10 Å) [SeLa₆ octahedron]", "Se2": "6 La (4 at 3.18 and 2 at 3.19 Å) [SeLa₆ octahedron]"}, "lowest_mixture_of_other_formulas": [{"formula": "La3GeSe2", "space_group": "Immm", "share_of_atoms": 0.75, "formation_energy_eV_per_atom": -1.928, "structure_is_from": "OQMD"}, {"formula": "LaSb", "space_group": "Fm-3m", "share_of_atoms": 0.25, "formation_energy_eV_per_atom": -1.52, "structure_is_from": "the Materials Project"}], "energy_above_that_mixture_meV_per_atom": 28}, "notes_on_the_results": {"notes": ["Through its 3 Se, each La shares edges with 3 La, and corners with 9 La (La–Se–La 88 to 180°). That count leaves out Ge and Sb.", "No lower state came from starting with parallel spins."], "on_the_method": {"known_error": "On compounds with a large volume per atom in our tests, it missed measured formation enthalpies by 0.06 eV per atom and volumes by 1.7% on average. Its competing phases and elements may have used any of our builds. Put on one zero, their energies agreed within 0.13 meV per atom in nine of ten, but about one magnetic run in fifty ended in another state."}}, "run_times": {"relaxation_and_ground_state": ["The learned potential PET-MAD, first guess at the structure, which DFT may not use (8 atoms): 14 s on 4 vCPUs (Intel Xeon).", "r²SCAN+rVV10 single point, 2 runs (8 atoms): 13 s (140 k-points, light settings) and 14 s (36 k-points, spin-polarised) on 4 vCPUs (AMD EPYC).", "r²SCAN+rVV10 single point, 3 runs (8 atoms): from 9 s (140 k-points, spin-polarised, light settings) to 14 s (384 k-points) on 16 vCPUs (AMD EPYC), summing to 34 s.", "r²SCAN+rVV10 relaxation (8 atoms, 144 k-points, 5 steps): 12 s on 16 vCPUs (AMD EPYC).", "r²SCAN+rVV10 single point with band energies (8 atoms, 200 k-points, bands at 269 k-points): 16 s on 16 vCPUs (AMD EPYC).", "r²SCAN+rVV10 single point with density of states (8 atoms, 80 k-points, 640-point k-mesh for the density of states): 13 s on 16 vCPUs (AMD EPYC).", "r²SCAN+rVV10+SOC single point with density of states (8 atoms, 80 k-points, 640-point k-mesh for the density of states): 37 s on 16 vCPUs (AMD EPYC).", "Together these used 33 vCPU-minutes."]}}